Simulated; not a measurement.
{"formula": "ZnScVO4", "space_group": "C2/m", "property": "phonon spectrum", "method": {"name": "harmonic phonons by finite displacements in r²SCAN+U", "program": "Our DFT code for the forces and phonopy 4.13 for the interpolation, with our own scripts for the force constants and sums", "known_error": "In our tests of r²SCAN, 11 of 136 crystals with a measured structure had an imaginary mode, and in 7 crystals whose lowest mode was at 20i to 73i cm⁻¹, VASP's lay within 9 cm⁻¹ of it."}, "notes": ["The force constants are from frozen waves at 6 distinct wavevectors, on a superlattice that is at least 11 Å across.", "The LO–TO splitting is from Born charges and ε∞ found by perturbation theory in our DFT code with PBEsol+U, on the crystal as relaxed in PBEsol+U, with a U of 2.4 eV on V, so the longitudinal modes and the highest frequency are less sure than the rest.", "The optical frequencies at Γ are without the shift of the longitudinal modes.", "The zone's boundary is listed only where a wave doubles the cell.", "The dispersion's lines are in the reciprocal axes of the conventional cell, and run from Γ up to the wave that doubles the primitive cell. A point with * is interpolated, which is least sure for the lowest branches, and can make a real mode imaginary. At ζ = 0 the longitudinal modes have their shift for that direction.", "A negative frequency is an imaginary one.", "Wavevectors q are in the reciprocal axes of the conventional cell.", "The remaining notes are on the crystal's structure and ground state.", "In our tests on oxides, the gap in r²SCAN with a U missed measured ones by 0.5 eV on average, and was about as often too wide as too narrow.", "r²SCAN+U can choose the wrong magnetic order, or give one to a crystal that really has none.", "With a U, an order of the d orbitals can distort a crystal far more than it really does."], "caution": "Some of these results are doubtful; see the notes after them.", "structure": {"cell": {"a": 10.495, "b": 5.975, "c": 6.16, "beta": 125.52}, "sites": [["Zn", "4i", 0.3753, 0, 0.6229], ["Sc", "2a", 0, 0, 0], ["Sc", "2c", 0, 0, 0.5], ["V", "4e", 0.25, 0.25, 0], ["O", "4i", 0.2441, 0, 0.2268], ["O", "4i", 0.2455, 0, 0.7694], ["O", "8j", 0.0157, 0.2362, 0.7647]], "relaxed_in": "r²SCAN+U (U = 1 eV on V)", "starting_structure": "a calculated one from the Alexandria database"}, "values": {"has_imaginary_modes": true, "most_imaginary_frequency_cm-1": -384, "most_imaginary_at": "q = (1, 0, 0)", "highest_frequency_cm-1": 680, "optical_frequencies_at_gamma_cm-1": [-263, 135, 154, 163, 165, 168, 179, 179, 182, 186, 260, 278, 308, 341, 344, 352, 357, 368, 374, 377, 391, 397, 403, 406, 407, 425, 462, 463, 467, 468, 471, 537, 545, 549, 569, 573, 585, 620, 653], "highest_longitudinal_frequency_at_gamma_cm-1": 674, "frequencies_at_zone_boundary_cm-1": {"q = (1, 0, 0)": [-384, -64, 122, 123, 127, 148, 157, 166, 177, 184, 205, 248, 259, 259, 267, 279, 291, 291, 324, 381, 381, 383, 394, 396, 406, 422, 428, 432, 435, 435, 485, 511, 517, 519, 534, 535, 546, 561, 604, 606, 630, 634], "q = (0, 0, 1/2)": [-318, 102, 102, 121, 136, 150, 160, 161, 181, 184, 233, 249, 257, 258, 264, 300, 309, 339, 340, 363, 364, 375, 386, 403, 410, 416, 419, 420, 433, 446, 447, 484, 494, 510, 537, 539, 550, 552, 598, 615, 643, 680], "q = (1, 0, 1/2)": [-313, 100, 106, 124, 125, 144, 156, 161, 172, 185, 236, 240, 247, 250, 252, 294, 317, 332, 347, 367, 370, 371, 386, 393, 416, 417, 423, 430, 439, 444, 452, 488, 492, 503, 535, 548, 550, 564, 595, 613, 635, 670], "q = (1/2, 1/2, 0)": [-172, 30, 99, 105, 127, 138, 154, 157, 161, 179, 188, 227, 236, 255, 257, 284, 297, 335, 348, 360, 364, 372, 382, 386, 394, 409, 422, 435, 440, 442, 483, 506, 510, 520, 529, 530, 550, 563, 589, 603, 630, 675], "q = (1/2, 1/2, 1/2)": [-115, 110, 121, 133, 139, 142, 155, 166, 179, 185, 223, 231, 259, 261, 274, 284, 293, 294, 350, 360, 364, 380, 393, 393, 409, 410, 420, 427, 432, 435, 490, 500, 514, 526, 532, 533, 556, 563, 606, 607, 623, 624]}, "dispersion_cm-1": {"(ζ, 0, 0)": {"ζ = 0": [-263, 0, 0, 0, 135, 154, 163, 165, 169, 179, 181, 182, 186, 264, 278, 308, 341, 349, 352, 357, 368, 377, 391, 395, 397, 403, 407, 425, 458, 462, 467, 468, 471, 504, 545, 545, 569, 573, 585, 615, 653, 674], "ζ = 1/2*": [-332, 72, 74, 126, 136, 153, 158, 160, 177, 178, 185, 196, 217, 242, 268, 277, 326, 340, 345, 368, 375, 383, 392, 393, 406, 416, 416, 434, 441, 451, 459, 481, 491, 521, 531, 538, 564, 575, 588, 610, 640, 664], "ζ = 1": [-384, -64, 122, 123, 127, 148, 157, 166, 177, 184, 205, 248, 259, 259, 267, 279, 291, 291, 324, 381, 381, 383, 394, 396, 406, 422, 428, 432, 435, 435, 485, 511, 517, 519, 534, 535, 546, 561, 604, 606, 630, 634]}, "(0, ζ, 0)": {"ζ = 0": [-263, 0, 0, 0, 135, 154, 163, 168, 168, 179, 179, 182, 194, 260, 281, 308, 341, 344, 352, 359, 368, 374, 377, 393, 397, 403, 405, 425, 462, 463, 466, 467, 471, 503, 537, 549, 569, 573, 585, 620, 648, 653], "ζ = 1/2*": [-136, -98, 99, 115, 143, 155, 155, 162, 163, 185, 186, 202, 202, 246, 249, 284, 317, 345, 346, 363, 366, 370, 386, 390, 399, 421, 422, 429, 434, 444, 481, 507, 507, 515, 524, 541, 550, 567, 584, 615, 626, 662], "ζ = 1": [-384, -64, 122, 123, 127, 148, 157, 166, 177, 184, 205, 248, 259, 259, 267, 279, 291, 291, 324, 381, 381, 383, 394, 396, 406, 422, 428, 432, 435, 435, 485, 511, 517, 519, 534, 535, 546, 561, 604, 606, 630, 634]}, "(0, 0, ζ)": {"ζ = 0": [-263, 0, 0, 0, 135, 154, 163, 165, 168, 179, 181, 182, 186, 261, 278, 308, 343, 352, 357, 358, 368, 377, 389, 391, 403, 405, 407, 425, 461, 462, 467, 468, 471, 502, 537, 545, 569, 573, 585, 618, 653, 666], "ζ = 1/4*": [-293, 63, 68, 125, 140, 149, 160, 164, 169, 183, 188, 203, 209, 263, 279, 311, 329, 346, 351, 363, 371, 372, 393, 399, 406, 411, 412, 424, 440, 450, 457, 481, 484, 505, 531, 537, 565, 565, 594, 619, 645, 674], "ζ = 1/2": [-318, 102, 102, 121, 136, 150, 160, 161, 181, 184, 233, 249, 257, 258, 264, 300, 309, 339, 340, 363, 364, 375, 386, 403, 410, 416, 419, 420, 433, 446, 447, 484, 494, 510, 537, 539, 550, 552, 598, 615, 643, 680]}}, "density_of_states": {"bin_width_cm-1": 40, "percent_of_modes": [0, 1, 3, 9, 9, 5, 6, 4, 6, 11, 13, 4, 7, 8, 4, 5, 2], "percent_imaginary": 2.7}, "mean_frequency_cm-1": null, "zero_point_energy_meV_per_atom": null, "vibrational_entropy_J_per_K_mol_atoms": null, "isochoric_heat_capacity_J_per_K_mol_atoms": null}, "ground_state": {"method": "r²SCAN+U", "program": "our DFT code", "energy_above_hull_meV_per_atom": 30, "magnetic_order": "antiferromagnetic"}, "notes_on_the_results": {"notes": ["There are imaginary modes at 6 of the 6 wavevectors that were calculated. The lowest calculated mode is 384i cm⁻¹ at the zone-boundary point q = (1, 0, 0). It has 94% of its kinetic energy on O, and moves the atoms mostly along b. O moves furthest. So the crystal, as calculated, would distort at 0 K.", "The sums over the modes don't count as values, since they need every mode to be real. With every imaginary mode, which is 2.7% of all, taken as a real one of the same size, the sums over the zone give a mean frequency of 358 cm⁻¹, a zero-point energy of 66.6 meV per atom, and at 298 K an entropy of 17.8 and a heat capacity of 19.1 J/(K·mol of atoms).", "In a magnet with a gap, an imaginary mode of over half the spectrum's highest frequency may mean that the electrons' calculated state is itself unstable, or nearly so, to another order of charges or orbitals. Its size may then be far off, and it needn't show that the real crystal distorts.", "The forces are those of its calculated antiferromagnetic order at 0 K.", "Its d or f orbitals are ordered, and how its modes split depends on which of their states the search found.", "The remaining notes are on the crystal's structure and ground state.", "The crystal's structure is within 0.1 Å of space group Imma.", "The crystal's relaxation began in space group Imma with 14 atoms in the primitive cell, and didn't keep that symmetry."]}, "run_times": {"this_property": ["Our DFT code, r²SCAN+U single point, 119 runs (spin-polarised): from 68 s (28 atoms, 96 k-points) to 7.3 min (56 atoms, 48 k-points) on 16 vCPUs (AMD EPYC), summing to 6.1 h.", "Our DFT code, PBEsol+U single point, 2 runs (28 atoms, 32 k-points, spin-polarised): 31 to 35 s each on 4 vCPUs (AMD EPYC).", "Our DFT code, PBEsol+U single point (28 atoms, 120 k-points, spin-polarised): 22 s on 16 vCPUs (AMD EPYC).", "Our DFT code, PBEsol+U search for the lowest filling of the orbitals (28 atoms, 15 k-points, spin-polarised, light settings): 2.1 min on 4 vCPUs (AMD EPYC).", "Our DFT code, PBEsol+U relaxation (28 atoms, 32 k-points, spin-polarised, 7 steps): 25 s on 16 vCPUs (AMD EPYC).", "Our DFT code, PBEsol+U single point with band energies, 2 runs (28 atoms, 120 k-points, spin-polarised): 18 s (bands at 10 k-points) and 47 s (bands at 77 k-points) on 16 vCPUs (AMD EPYC).", "Our DFT code, PBEsol+U DFPT permittivity and Born charges with their ground state (28 atoms, 72 k-points, further k-points of its own for the field's response, spin-polarised): 5.9 min on 16 vCPUs (AMD EPYC).", "phonopy, phonon spectrum and thermal properties from given force constants (14 atoms): 6 s on 4 vCPUs (AMD EPYC).", "phonopy, phonon density of states from given force constants (14 atoms): 4 s on 4 vCPUs (AMD EPYC).", "phonopy, phonon dispersion from given force constants (14 atoms): 2 s on 4 vCPUs (AMD EPYC).", "Together these used 100 vCPU-hours."]}}